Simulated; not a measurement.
{"material": "amorphous Mg₅₀Al₄₀Si₁₀ oxide", "nominal_atomic_percent": {"Al": 17.39, "Mg": 21.74, "O": 56.52, "Si": 4.35}, "how_its_cells_were_made": "The learned potential PET-MAD-S 1.6 cooled 6 melts of about 100 atoms (starting temperature 2800 to 3500 K) at 63 to 78 K/ps, with its pressure corrected to DFT's, to 45% of their starting temperature, and then to 300 K in a few ps. VASP, in r²SCAN+rVV10 without spin, then relaxed each glass's atoms and volume at 0 K. Springs kept the hot anions from pairing. So fast a quench leaves more disorder than a real glass has, and the composition may really crystallise or unmix.", "cells": 6, "density": {"method": "The volume that VASP's r²SCAN+rVV10 gave after the learned potential's quench.", "known_error": "It was 4% from the measured density (root mean square) in 45 oxide glasses and dense films.", "g_per_cm3": 2.99}, "thermal_conductivity": {"method": "Calculated by the harmonic theory of Allen and Feldman, in r²SCAN+rVV10 without spin, by our plane-wave PAW DFT code. That relaxed each cell's atoms again at its volume, to 0.003 eV/Å, and found its force constants by perturbation theory, at 500 eV and Γ. They were interpolated to 4×4×4 wavevectors, with the long-ranged forces of the Born charges. A mode's diffusivity sums its couplings to the others by the heat flux, and we gave that sum's delta function a Gaussian's standard deviation of 1.4 meV, which is four spacings of the lower half of the modes. The modes have Bose–Einstein statistics, and the structure is frozen at every temperature. Anharmonicity, the long free paths of sound waves, any electrons' heat and a film's interfaces are left out.", "known_error": "It usually reads low, and it failed its check on films. For about 55 bulk oxide glasses at room temperature, it gave a median 0.8 of the measured value, and 0.65 to 1.1 for eight in ten. About a quarter of those were measured as diffusivities, which we multiplied by our own heat capacities. For 19 oxide and nitride films the median was 0.8 too, but that range was 0.5 to 1.6, and it predicted the changes between one laboratory's films no better than assuming none. In–Zn and In–Ga–Zn oxides read 0.45 to 0.75, and no oxide of Hf or Zr could be checked. Other temperatures are nearly unchecked, and the cold values can be much lower still, as Si₃N₄'s was at 100 K.", "numerical_tests": "In tests on three to fourteen oxide cells each, other k-points, a higher cutoff or HSE06 moved the value at 300 K by under 2%. Twice the atoms moved Al₂O₃'s by 2%, and SiO₂'s by −1 ± 8%. VASP's force constants, with our own sum, agreed within 3% in two cells.", "cautions": ["Some of these results are doubtful; see the notes after them."], "at_300_k_w_per_m_k": 1.42, "its_standard_error_over_the_cells": 0.01, "by_cell_at_300_k_w_per_m_k": {"1": 1.42, "2": 1.4, "3": 1.4, "4": 1.47, "5": 1.38, "6": 1.46}, "thermal_diffusivity_at_300_k_mm2_per_s": 0.572, "by_temperature_w_per_m_k": {"100 K": 0.608, "150 K": 0.928, "200 K": 1.15, "250 K": 1.31, "300 K": 1.42, "400 K": 1.56, "500 K": 1.64, "600 K": 1.69}, "notes_on_the_results": {"cautions": ["In cell 1, halving or doubling the Gaussian changes the value at 100 K by 11%."]}}, "minimum_thermal_conductivity": {"method": "Cahill and Pohl's formula, for comparison, with the speeds of sound from Voigt's averages of VASP's r²SCAN+rVV10 elastic constants. For those a learned potential proposed how the ions follow a strain.", "known_error": "For about 75 oxides and nitrides, the value at 300 K was a median 1.0 times the measured one, and 0.7 to 1.6 for eight in ten. Such cells' Young's moduli average about a fifth under the measured ones, so the speeds are probably a tenth low.", "longitudinal_and_transverse_speeds_km_per_s": [7.26, 3.97], "at_300_k_w_per_m_k": 1.3, "at_high_temperature_w_per_m_k": 1.7}, "thermodynamics": {"method": "Our harmonic sums over the same r²SCAN+rVV10 modes of our DFT code, at constant volume.", "known_error": "They weren't checked against measurements. They leave out anharmonicity, expansion, the glass transition and the configurational entropy.", "heat_capacity_j_per_g_k": {"100 K": 0.263, "150 K": 0.451, "200 K": 0.609, "250 K": 0.735, "300 K": 0.832, "400 K": 0.964, "500 K": 1.04, "600 K": 1.09}, "vibrational_entropy_at_300_k_j_per_k_and_mole_of_atoms": 14.7, "zero_point_energy_mev_per_atom": 85.0}, "vibrations": {"method": "Our sums over the same harmonic r²SCAN+rVV10 modes and Allen–Feldman diffusivities of our DFT code, with the cells pooled. A participation ratio is 1 where all atoms share a mode's energy equally.", "known_error": "They weren't checked against measurements. In four cells of various glasses, VASP's wavenumbers agreed within about 5 cm⁻¹ (root mean square). So small a cell describes the lowest band poorly, and overstates a localised mode's participation ratio.", "columns": ["per cent of the modes", "their mean diffusivity in mm²/s", "per cent of the conductivity at 300 K", "their mean participation ratio at Γ", "per cent of the infrared intensity at Γ, by the Born charges of every cell"], "by_wavenumber_per_cm": {"0 to 100": [3.0, 1.279, 9.9, 0.39, 0.7], "100 to 200": [12.8, 0.764, 24.1, 0.48, 3.4], "200 to 300": [16.0, 0.692, 25.4, 0.49, 6.6], "300 to 400": [15.5, 0.587, 18.7, 0.5, 10.0], "400 to 500": [13.7, 0.45, 11.0, 0.47, 14.4], "500 to 600": [11.3, 0.319, 5.5, 0.39, 14.0], "600 to 700": [8.7, 0.234, 2.5, 0.28, 13.1], "700 to 800": [7.1, 0.201, 1.4, 0.19, 13.8], "800 to 900": [6.4, 0.192, 0.9, 0.15, 12.8], "900 to 1000": [4.0, 0.164, 0.4, 0.09, 8.1], "1000 to 1100": [1.5, 0.171, 0.1, 0.06, 3.0], "1100 to 1200": [0.1, 0.042, 0.0, 0.02, 0.2]}}, "dielectric_response": {"method": "Perturbation theory in r²SCAN+rVV10 by our DFT code, on a shifted 2×2×2 mesh, with the ions' part from the harmonic modes at Γ. One soft mode can dominate that part in a cell, so these are medians over every cell.", "known_error": "These weren't themselves checked against measurements. In 356 oxide cells both constants were a median 2% above those of a method in VASP, whose static constant erred by about 25% against measured oxides. That one was 1.6 to 1.8 times too high for five of nine films with much La or Zr, and only 0.4 to 0.6 of the four highest measured constants, those of Nb₂O₅, SrTa₂O₆, LaLuO₃ and a bismuth borate.", "electronic_dielectric_constant": 2.76, "static_dielectric_constant": 9.26, "mean_born_charges_e": {"Al": 2.6, "Mg": 2.0, "O": -1.8, "Si": 3.02}}, "run_times": ["r²SCAN+rVV10 relaxation, perturbation theory with a field and Allen–Feldman sums in our DFT code, 6 runs (97 to 101 atoms): 344 to 459 s each on 16 vCPUs (AMD EPYC)."]}